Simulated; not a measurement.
{"formula": "CaAu2P", "space_group": "Cm", "property": "plasma frequency and Fermi velocity", "method": {"name": "r²SCAN", "program": "The DFT code and BoltzTraP2 26.3.1", "known_error": "In our tests on 28 metals, its plasma frequencies missed the measured ones by 13% in the median and were mostly too high, most of all in the magnets Fe and FeSn, at 1.7 and 2.6 times the measured."}, "notes": ["BoltzTraP2 interpolated the bands from 684 irreducible k-points. The sums over the Fermi surface are at 300 K, without spin–orbit coupling. The plasma frequency is Drude's, unscreened. All electrons are taken to have one mean free path λ, which isn't calculated. Correlations that make electrons heavier are left out."], "values": {"plasma_frequency_eV": 3.49, "rms_fermi_velocity_1e5_m_per_s": 4.82, "resistivity_times_mean_free_path_1e-16_ohm_m2": 20.9, "lowest_plasma_frequency_eV": 2.68, "highest_plasma_frequency_eV": 4.5, "resistivity_times_mean_free_path_along_best_axis_1e-16_ohm_m2": 14.2, "resistivity_times_mean_free_path_along_worst_axis_1e-16_ohm_m2": 34.1}, "structure": {"cell": {"a": 10.058, "b": 4.32, "c": 4.322, "beta": 112.16}, "sites": [["Ca", "2a", 0, 0, 0], ["Au", "2a", 0.3526, 0, 0.3669], ["Au", "2a", 0.6464, 0, 0.6579], ["P", "2a", 0.7501, 0, 0.247]], "relaxed_in": "r²SCAN", "starting_structure": "a calculated one from the Alexandria database"}, "ground_state": {"method": "r²SCAN", "program": "dft", "energy_above_hull_meV_per_atom": 83, "magnetic_order": "none"}, "notes_on_the_results": {"notes": ["The plasma frequency is 4.50 eV at 22° from [101], 3.01 along b and 2.68 at 23° from [10−1], with a root mean square of 3.49. On their own k-mesh, these sums have 0.44 states per eV and atom at the Fermi level.", "The resistivity times λ is 14.2 × 10⁻¹⁶ Ω m² at 27° from [101], 22.6 along b and 34.1 at 19° from [10−1], with a harmonic mean of 20.9."]}, "run_times": {"this_property": ["r²SCAN single point with band energies, 2 runs (4 atoms, 540 k-points): 18 s (bands at 241 k-points) and 25 s (bands at 320 k-points) on 4 vCPUs (AMD EPYC).", "r²SCAN single point with band energies (4 atoms, 540 k-points, bands at 684 k-points): 13 s on 16 vCPUs (AMD EPYC).", "BoltzTraP2, band interpolation and Boltzmann transport, 2 runs (4 atoms, 3 bands): 5 s (241 irreducible k-points) and 5 s (684 irreducible k-points) on 4 vCPUs (AMD EPYC).", "Together these used 7.0 vCPU-minutes."]}}